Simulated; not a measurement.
{"formula": "CaBi2O4", "space_group": "C2/m", "property": "point defect", "of": {"defect": "O vacancy", "site": ["O", "4i", 0.368, 0, 0.0434]}, "method": {"name": "r²SCAN supercell at one k-point, searched from several starting structures in PBEsol, corrected for its size, and set against HSE06's band edges", "program": "VASP 6.6.1, with our DFT code for the band edges and the permittivity, and pydefect 0.10.1 for the correction", "known_error": "Seven anion vacancies' levels were 0.6 eV from measured ones on average; formation energies were 0.5 eV off for Schottky and Frenkel pairs, nearly all in halides, and a like calculation of neutral oxygen vacancies was 0.8 eV off."}, "notes": ["In such a compound of Bi, HSE06's gap may be too wide as well as too narrow, and the levels' depths err with it. The edges' error also passes into the formation energies of charged states, and of those with a shallow or localised carrier."], "caution": "Some of these results are doubtful; see the notes after them.", "structure": {"cell": {"a": 11.241, "b": 3.519, "c": 6.653, "beta": 112.82}, "sites": [["Ca", "2a", 0, 0, 0], ["Bi", "4i", 0.2131, 0, 0.7294], ["O", "4i", 0.1831, 0, 0.3236], ["O", "4i", 0.368, 0, 0.0434]], "relaxed_in": "r²SCAN", "starting_structure": "a calculated one from the Alexandria database"}, "values": {"host_band_gap_eV": 2.91, "stable_charges": null, "transition_levels": [{"charges": "+2/+1", "above_valence_band_eV": null, "below_conduction_band_eV": null}, {"charges": "+1/0", "above_valence_band_eV": null, "below_conduction_band_eV": null}], "formation_energy_with_fermi_level_at_valence_band_top_eV": {"+2": -2.86, "+1": null, "0": 1.93}, "formation_energy_with_fermi_level_in_mid_gap_eV": null, "growth_for_these_energies": {"favours_the_defect": "most", "chemical_potentials_from_elements_at_0_K_eV": {"O": -2.14}, "in_equilibrium_with": ["the phases into which the crystal would decompose, in its place", "elemental Bi", "solid Bi₂O₃ from the Materials Project"]}, "opposite_growth": {"chemical_potentials_from_elements_at_0_K_eV": {"O": -1.1}, "in_equilibrium_with": ["the phases into which the crystal would decompose, in its place", "O₂ gas at 1000 K and 1 bar"], "adds_to_formation_energy_eV": 1.04}, "unpaired_electrons": {"+2": 0, "+1": 1, "0": 0}}, "ground_state": {"method": "r²SCAN", "program": "our DFT code", "energy_above_hull_meV_per_atom": 27, "magnetic_order": "none"}, "notes_on_the_results": {"notes": ["Charges from +2 to 0 were calculated, in a supercell of 56 atoms whose images lie 9.7 Å apart. There, at one mean-value k-point, away from Γ, VASP relaxed seven defect structures with PBEsol, and then, with r²SCAN, the best at each charge that the defect held. A relaxation stops, often at its first step in the second functional, once it is predicted to gain under 4 meV more in the first or 8 meV in the second, and that gain is counted. One that runs out of steps may have up to 50 meV left. The size correction (after Kumagai and Oba) uses a static permittivity of 7 to 43 by axis. Of two sites it is on the one that is lowest at a charge of +2, by 0.04 eV in PBEsol. Its other charges were started only there, and on another site its levels may differ.", "Aligned by the mean electrostatic potential, HSE06's valence-band top lies 0.47 eV below r²SCAN's, and its conduction-band bottom 0.25 eV above r²SCAN's, whose gap is 2.19 eV with the supercell's settings. These values leave out spin–orbit coupling, which narrows the ground state's gap by 0.07 eV. Unless it is said below, a deep level stays put while those edges move, so its depth changes by that edge's shift.", "At a charge of +2, its nearest Bi (at first 2.14 Å away) moves about 0.55 Å outwards, and its 2 nearest Ca (at first 2.39 Å away) move about 0.15 Å outwards. At a charge of 0, its nearest Bi (at first 2.14 Å away) moves about 0.2 Å inwards, and its 2 nearest Ca (at first 2.39 Å away) move about 0.15 Å outwards. At a charge of +1 the defect has the localised electron. 49% of its orbital is on one Bi, with 18% in all on two O nearby. The Bi's 3 bonds to O, of 2.09 to 2.17 Å, lengthen by between 0.14 and 0.18 Å. The Bi moves 0.48 Å relative to those neighbours.", "These energies put the crystal 14 meV per atom above its competing phases of other formulas, which is within the functional's error, so it is taken as level with them, which narrows the chemical potentials' range or fixes them.", "The following capture's numbers are only for information, and aren't settled, since the energy of one of its two charges isn't. At a charge of +1 the defect can capture a hole from the valence-band top, which frees 2.35 eV. The atoms then move, by 7.9 amu^½ Å in mass-weighted distance, and give 1.45 eV to phonons, so the emission peaks at 0.89 eV. Of that relaxation, 0.40 eV is the correction for the cell's size, mostly for the ions' polarisation beyond it. The motion and its forces are only those within the cell. By the forces that set off that motion, the phonons' mean energy is 33 meV, and so the Huang–Rhys factor is 44. That makes the band 0.52 eV wide at half its height in the cold, and 0.69 eV at 300 K. The two states' parabolas cross 0.14 eV up, which is the classical barrier to capture without light. Any error in HSE06's gap passes into these energies.", "No run was made at a negative charge, since the search stops where PBEsol shows no level of the defect's own for more electrons, so such a state isn't ruled out.", "At a charge of +1 the electron is loosely trapped. In our tests such ones came out up to 1.1 eV deeper than in HSE06, so that charge's energy and levels aren't settled. That charge may be the lowest in mid-gap, so the energy there isn't settled.", "These numbers aren't settled, and are only for information. The charges that came out stable are +2, +1 and 0. With the Fermi level at the valence-band top, the formation energy came out at −0.52 eV at a charge of +1. A localised carrier's energy is from an orbital of the distorted cell without it, and moves with its band edge from r²SCAN to HSE06. Counted from the valence-band top, the runs put the level (+2/+1) at 2.35 eV and the level (+1/0) at 2.45 eV. In mid-gap the formation energy came out at 0.05 eV.", "O₂ is taken as no richer than at 1000 K and 1 bar, and all else is at 0 K. With the Fermi level less than 1.43 eV above the valence-band top its energy is below zero, so it would form until it had pushed the Fermi level back.", "The remaining notes are on the crystal's structure and ground state.", "The crystal lies 27 meV per atom above another structure of this formula, one from the Materials Project in space group C2/c.", "Without spin–orbit coupling, a wide gap in r²SCAN of an oxide of Bi is typically within about 10% of the measured edge of absorption."]}, "run_times": {"this_property": ["Our DFT code, r²SCAN single point (7 atoms, 80 k-points): 6 s on 4 vCPUs (AMD EPYC).", "Our DFT code, HSE06 single point with band energies (7 atoms, 80 k-points, bands at 2 k-points): 36 s on 16 vCPUs (AMD EPYC).", "Our DFT code, r²SCAN single point with band energies (7 atoms, 225 k-points, bands at 4 k-points): 9 s on 4 vCPUs (AMD EPYC).", "Our DFT code, r²SCAN DFPT Γ-point phonons, permittivity and Born charges with their ground state (7 atoms, 120 k-points, further k-points of its own for the field's response): 20 s on 16 vCPUs (AMD EPYC).", "pydefect, finite-size charge corrections, 12 runs: 2 to 7 s each on 4 vCPUs (AMD EPYC), summing to 44 s.", "Its runs, timed or not, include those on the perfect crystal, and any on an element, but not those behind its hull of competing phases."]}}